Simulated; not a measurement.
{"formula": "C16H12N8S2", "space_group": "P-1", "property": "refractive index and optical absorption", "method": {"name": "r²SCAN+rVV10 by independent particles, moved to HSE06's gap, without excitons, local fields, phonons or spin–orbit coupling", "program": "dft", "known_error": "In our tests on three crystals of molecules or rare-gas atoms the refractive index was 6 to 9% too high, partly because their relaxed cells are denser than the measured ones."}, "notes": ["Local fields, which are strong in a molecule or a molecular ion, would lower the index most along its bonds, and can halve the birefringence.", "The onsets rest on HSE06's gap, which is too narrow in such crystals, and leave out excitons, which lower a real edge and so take back much of that error, or reverse it. In our two tests, that gap lay 0.3 and 0.4 eV above the measured edge of absorption.", "Coordinates of k are in the reciprocal axes of the conventional cell.", "The remaining notes are on the crystal's structure and ground state.", "In a crystal of molecules, the gap in r²SCAN+rVV10 was typically 35 to 45% narrower than by G₀W₀ in our tests."], "structure": {"cell": {"a": 5.358, "b": 7.608, "c": 9.685, "alpha": 93.26, "beta": 93.48, "gamma": 103.29}, "sites": [["C", "2i", -0.0136, 0.0694, 0.2452], ["C", "2i", 0.1738, 0.8365, 0.5458], ["C", "2i", 0.2108, 0.9507, 0.666], ["C", "2i", 0.2074, 0.2048, 0.2771], ["C", "2i", 0.2262, 0.3174, 0.3988], ["C", "2i", 0.2802, 0.7262, 0.0414], ["C", "2i", 0.457, 0.4645, 0.4336], ["C", "2i", 0.4934, 0.4024, 0.7886], ["H", "2i", 0.0333, 1.0206, 0.8476], ["H", "2i", 0.1429, 0.7705, 0.9736], ["H", "2i", 0.209, 0.4136, 0.6441], ["H", "2i", 0.3199, 0.8493, 0.4716], ["H", "2i", 0.3882, 0.0529, 0.6893], ["H", "2i", 0.3606, 0.2242, 0.2075], ["N", "2i", 0.0374, 0.2941, 0.4865], ["N", "2i", 0.3452, 0.3244, 0.8821], ["N", "2i", 0.3971, 0.4747, 0.6771], ["N", "2i", 0.4777, 0.2506, 0.9785], ["S", "2i", 0.1872, 0.6088, 0.1842]], "relaxed_in": "r²SCAN+rVV10", "starting_structure": "a measured one from the Crystallography Open Database"}, "values": {"refractive_index_at_long_wavelengths": 1.98, "electronic_permittivity": 3.96, "refractive_index_at_589_nm": 2.13, "refractive_index_at_589_nm_by_polarisation": {"at 21° from b": 1.79, "at 43° from c": 2.14, "at 48° from c": 2.47}, "birefringence_at_long_wavelengths": 0.415, "birefringence_at_589_nm": 0.674, "abbe_number": 4.8, "onset_of_direct_absorption_at_1_per_μm_eV": 2.82, "onset_above_band_gap_eV": 0.04, "onset_of_direct_absorption_at_10_per_μm_eV": 2.83, "direct_absorption_at_589_nm_per_μm": 0, "efficiency_of_an_ideal_solar_cell_0.5_μm_thick_by_direct_absorption_percent": 4.4}, "ground_state": {"method": "r²SCAN+rVV10", "program": "dft", "energy_above_hull_meV_per_atom": 275, "magnetic_order": "none"}, "notes_on_the_results": {"notes": ["Every transition is moved up by 0.68 eV, which makes the least direct gap 2.82 eV, as in HSE06. The band gap in HSE06 is 2.78 eV, and without phonons nothing is absorbed between the two.", "The transition across r²SCAN+rVV10's least direct gap, at the zone-boundary point k = (0, 0.5, −0.5), is weak: its Kane energy 2|p|²/m is 0.73 eV, as a mean over polarisations. The first transition at that point whose mean Kane energy is 1 eV or more lies 2.41 eV higher. But absorption is strong just above that gap, so the transition across the least direct gap doesn't describe the edge.", "The polarisations' onsets lie close together: their spread, from where one reaches 1 per μm to where all do, is 0.06 eV.", "Up to 10 eV, the mean ε₂, smoothed by 0.1 eV, has peaks of 6.1 at 2.9 eV, 3.1 at 4.0 eV, 3.5 at 5.2 eV and 4.6 at 6.7 eV.", "The mean indices, the absorption, its onsets and the efficiency are from n and k averaged over the three principal polarisations, whose permittivities are the eigenvalues of the complex tensor. The electronic permittivity is the mean of those eigenvalues in the static limit, and so needn't be the mean index squared.", "Sunlight (AM1.5G) offers 3.3 mA/cm² above the band gap of 2.78 eV, of which a film 500 nm thick on a mirror, with no reflection at its front, absorbs 1.9. With only the radiative loss of a perfect absorber with that gap, a film's efficiency would be 4.4%.", "At photon energies where a polarisation has a negative ε₁ and an ε₂ under 0.05, it reflects light and hardly absorbs it, so its k counts as zero in the absorption, the onsets and the efficiency. That holds for a uniform film, and for these smeared lines, which have no far tails. Lines with tails could absorb much of that light, and so could a film of very fine grains, unless all three ε₁ are negative. Counting that k would raise the efficiency from 4.4 to 5.5%. Part of the solar current comes from photon energies at which a polarisation has a negative ε₁, and a flat face would reflect over 90% of its light. Leaving those k out would lower the efficiency from 4.4 to 3.8%.", "The remaining notes are on the crystal's structure and ground state.", "Its volume ends 6% smaller than in the measured structure from which it began. The calculation leaves out thermal and zero-point expansion."]}, "run_times": {"this_property": ["HSE06 single point with band energies (38 atoms, 30 k-points, bands at 7 k-points): 20 s on 16 vCPUs (AMD EPYC).", "r²SCAN+rVV10 single point with independent-particle optics (38 atoms, 48 k-points, 24-point k-mesh for the optics, 157 bands, k·p interpolation between the k-points): 22 s on 16 vCPUs (AMD EPYC).", "r²SCAN+rVV10 single point with independent-particle optics (38 atoms, 48 k-points, 1 k-point for the optics, 50 empty bands): 20 s on 16 vCPUs (AMD EPYC).", "Together these used 17 vCPU-minutes."]}}